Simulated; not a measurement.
{"series": "Crystals of M(C5H4Br)(C5H5) (C5H4Br is Brc1ccc[cH-]1; C5H5 is c1cc[cH-]c1)", "what_changes": "the metal M, or the crystal's form", "about": "These values are gathered from the members' own records, and the series may have further members that aren't given here. A pair of members is compared in the methods that have both. The methods disagree on it if two put it in opposite orders, each by more than any stated margin, and it's otherwise too close to tell if one is within that margin. Signs are counted likewise. A percentage is null where the mean size is within the margin. Agreement between methods doesn't show that they're right.", "quantities": [{"quantity": "the static energy of sublimation, in kJ/mol", "methods_and_checks": ["Plane-wave PAW DFT in VASP 6.6.1, at 520 eV, without spin–orbit coupling. rev-vdW-DF2 relaxed the crystal, with its cell and in its starting symmetry unless a mode at Γ proved clearly unstable, and the free molecule. r²SCAN-D4, r²SCAN+rVV10 and, in all but the dearest crystals, PBE0-D4 are single points on those structures. The compound is taken to stay this crystal and to evaporate whole: melting, other crystal forms, the loss of a ligand and decomposition weren't calculated, so a value doesn't show that it can be sublimed. In a check against measurements, rev-vdW-DF2 met our marks for enthalpies and temperatures, but missed our mark for changes between like compounds. They're mostly halides, carbonyls, cyclopentadienyls and β-diketonates, with no amide or alkoxide. Some vibrations, single points and gases' shapes were redone after its first scores. On 69 measured crystals the enthalpy's mean error was 13% in rev-vdW-DF2, 13% in r²SCAN-D4, 19% in r²SCAN+rVV10 and 11% in PBE0-D4, with biases of +8%, +3%, +17% and +3%. Part of that is the measurements', as two of one compound differ by 13% on average, in the 39 that have several. In rev-vdW-DF2 the change between 92 like pairs was off by 14 kJ/mol (81% of its mean size), with the right sign in 40 of the 53 changes of 10 kJ/mol or more. On 29, the kelvins at which a measured pressure is reached were off by 8%, 12%, 8% and 12%, in that order of methods, and the pressures by a mean 1.0, 1.6, 1.0 and 1.7 powers of ten. For the 16 metal-organics, hypothetical packings included, log10 of the calculated pressure over the measured one averaged +1.2, +1.9, +0.1 and +2.4, and 9 M(acac)3's entropies of sublimation were 12 to 20% too high, which r²SCAN+rVV10's high enthalpies offset. Hypothetical packings were off by 24% in 25 enthalpies and 15% in 6 temperatures, in rev-vdW-DF2. The worst temperature, ZrBr4's, was off by -44%."], "members": [{"member": "Fe(C5H4Br)(C5H5) in P2_1/c, COD 2017398", "rev-vdW-DF2": 88.3, "r²SCAN-D4": 78.8, "r²SCAN+rVV10": 91.7, "PBE0-D4": 81.3}, {"member": "Ru(C5H4Br)(C5H5) in P2_1/m, COD 1513767", "rev-vdW-DF2": 98.0, "r²SCAN-D4": 87.9, "r²SCAN+rVV10": 103.5, "PBE0-D4": 89.1}, {"member": "Os(C5H4Br)(C5H5) in P2_1/m, hypothetical, packed as its analogue in COD 1513767", "rev-vdW-DF2": 102.0, "r²SCAN-D4": 91.5, "r²SCAN+rVV10": 106.8, "PBE0-D4": 95.3}], "agreement": {"margin": 2.0, "all methods": {"on_each_member's_sign": {"agree": 3, "disagree": 0}, "on_each_pair's_order": {"agree": 3, "disagree": 0}}, "r²SCAN-D4 against rev-vdW-DF2": {"on_each_member's_sign": {"agree": 3, "disagree": 0}, "on_each_pair's_order": {"agree": 3, "disagree": 0}, "mean_difference": -10.0, "mean_absolute_difference_as_percent_of_the_mean_size": 10.4, "mean_absolute_difference_in_changes_between_members_as_percent_of_their_mean_size": 7.3}, "r²SCAN+rVV10 against rev-vdW-DF2": {"on_each_member's_sign": {"agree": 3, "disagree": 0}, "on_each_pair's_order": {"agree": 3, "disagree": 0}, "mean_difference": 4.57, "mean_absolute_difference_as_percent_of_the_mean_size": 4.8, "mean_absolute_difference_in_changes_between_members_as_percent_of_their_mean_size": 15.3}, "PBE0-D4 against rev-vdW-DF2": {"on_each_member's_sign": {"agree": 3, "disagree": 0}, "on_each_pair's_order": {"agree": 3, "disagree": 0}, "mean_difference": -7.53, "mean_absolute_difference_as_percent_of_the_mean_size": 7.8, "mean_absolute_difference_in_changes_between_members_as_percent_of_their_mean_size": 16.1}}}, {"quantity": "the temperature at which the crystal's vapour pressure is 133 Pa, in K", "methods_and_checks": ["Plane-wave PAW DFT in VASP 6.6.1, at 520 eV, without spin–orbit coupling. rev-vdW-DF2 relaxed the crystal, with its cell and in its starting symmetry unless a mode at Γ proved clearly unstable, and the free molecule. r²SCAN-D4, r²SCAN+rVV10 and, in all but the dearest crystals, PBE0-D4 are single points on those structures. The compound is taken to stay this crystal and to evaporate whole: melting, other crystal forms, the loss of a ligand and decomposition weren't calculated, so a value doesn't show that it can be sublimed. Every method shares rev-vdW-DF2's harmonic vibrations. The crystal has no thermal expansion or disorder, which overstates the entropy of sublimation and the pressure. The gas is ideal, with one conformer and any mirror image. Above its melting point the real pressure is the liquid's, which is lower. In a check against measurements, rev-vdW-DF2 met our marks for enthalpies and temperatures, but missed our mark for changes between like compounds. They're mostly halides, carbonyls, cyclopentadienyls and β-diketonates, with no amide or alkoxide. Some vibrations, single points and gases' shapes were redone after its first scores. On 69 measured crystals the enthalpy's mean error was 13% in rev-vdW-DF2, 13% in r²SCAN-D4, 19% in r²SCAN+rVV10 and 11% in PBE0-D4, with biases of +8%, +3%, +17% and +3%. Part of that is the measurements', as two of one compound differ by 13% on average, in the 39 that have several. In rev-vdW-DF2 the change between 92 like pairs was off by 14 kJ/mol (81% of its mean size), with the right sign in 40 of the 53 changes of 10 kJ/mol or more. On 29, the kelvins at which a measured pressure is reached were off by 8%, 12%, 8% and 12%, in that order of methods, and the pressures by a mean 1.0, 1.6, 1.0 and 1.7 powers of ten. For the 16 metal-organics, hypothetical packings included, log10 of the calculated pressure over the measured one averaged +1.2, +1.9, +0.1 and +2.4, and 9 M(acac)3's entropies of sublimation were 12 to 20% too high, which r²SCAN+rVV10's high enthalpies offset. Hypothetical packings were off by 24% in 25 enthalpies and 15% in 6 temperatures, in rev-vdW-DF2. The worst temperature, ZrBr4's, was off by -44%."], "members": [{"member": "Ru(C5H4Br)(C5H5) in P2_1/m, COD 1513767", "rev-vdW-DF2": 356.0, "r²SCAN-D4": 317.0, "r²SCAN+rVV10": 377.0, "PBE0-D4": 321.0}, {"member": "Os(C5H4Br)(C5H5) in P2_1/m, hypothetical, packed as its analogue in COD 1513767", "rev-vdW-DF2": 370.0, "r²SCAN-D4": 329.0, "r²SCAN+rVV10": 389.0, "PBE0-D4": 344.0}], "agreement": {"margin": 5.0, "all methods": {"on_each_member's_sign": {"agree": 2, "disagree": 0}, "on_each_pair's_order": {"agree": 1, "disagree": 0}}, "r²SCAN-D4 against rev-vdW-DF2": {"on_each_member's_sign": {"agree": 2, "disagree": 0}, "on_each_pair's_order": {"agree": 1, "disagree": 0}, "mean_difference": -40.0, "mean_absolute_difference_as_percent_of_the_mean_size": 11.0, "mean_absolute_difference_in_changes_between_members_as_percent_of_their_mean_size": 14.3}, "r²SCAN+rVV10 against rev-vdW-DF2": {"on_each_member's_sign": {"agree": 2, "disagree": 0}, "on_each_pair's_order": {"agree": 1, "disagree": 0}, "mean_difference": 20.0, "mean_absolute_difference_as_percent_of_the_mean_size": 5.5, "mean_absolute_difference_in_changes_between_members_as_percent_of_their_mean_size": 14.3}, "PBE0-D4 against rev-vdW-DF2": {"on_each_member's_sign": {"agree": 2, "disagree": 0}, "on_each_pair's_order": {"agree": 1, "disagree": 0}, "mean_difference": -30.5, "mean_absolute_difference_as_percent_of_the_mean_size": 8.4, "mean_absolute_difference_in_changes_between_members_as_percent_of_their_mean_size": 64.3}}}]}